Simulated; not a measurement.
{"formula": "ScPO4", "space_group": "I4_1/amd", "property": "point defect", "of": {"defect": "interstitial H"}, "method": {"name": "HSE06 supercell at one k-point, with the atoms held where r²SCAN left them after a search in PBEsol, and corrected for its size", "program": "VASP 6.6.1, with our DFT code for the band gap and the permittivities, and pydefect 0.10.1 for the correction", "known_error": "Hydrogen's levels were 0.09 eV from measured ones on average in eight semiconductors, though in wide gaps it came out deep where a shallow state is also seen."}, "notes": ["Charges from +1 to −1 were calculated, in a supercell of 96 atoms whose images lie 11.0 Å apart. There, at one mean-value k-point, away from Γ, VASP relaxed ten defect structures with PBEsol, and then, with r²SCAN, the best at each charge that the defect held. A relaxation stops, often at its first step in the second functional, once it is predicted to gain under 4 meV more in the first or 8 meV in the second, and that gain is counted. One that runs out of steps may have up to 50 meV left. The size correction (after Kumagai and Oba) uses a static permittivity of 10.2 to 12.7 by axis.", "Only its likeliest places were calculated, so a lower one may have been missed. Only the nearest neighbours are listed, so longer bonds may be left out.", "The remaining notes are on the crystal's structure and ground state.", "The gap in r²SCAN is typically 20 to 30% too narrow, by our tests."], "caution": "Some of these results are doubtful; see the notes after them.", "structure": {"origin_choice": 2, "cell": {"a": 6.591, "c": 5.793}, "sites": [["Sc", "4a", 0, 0.75, 0.125], ["P", "4b", 0, 0.25, 0.375], ["O", "16h", 0, 0.0698, 0.2065]], "relaxed_in": "r²SCAN", "starting_structure": "a measured one from the Crystallography Open Database"}, "values": {"host_band_gap_eV": 6.7, "stable_charges": [1, -1], "transition_levels": [{"charges": "+1/-1", "above_valence_band_eV": 4.91, "below_conduction_band_eV": 1.79}]}, "ground_state": {"method": "r²SCAN", "program": "our DFT code", "energy_above_hull_meV_per_atom": 0, "magnetic_order": "none"}, "notes_on_the_results": {"notes": ["VASP then ran HSE06 on four of the defect's structures and on the perfect cell, with the atoms held. Those are the states that were stable in r²SCAN or might become so, and the hybrid hasn't tested any other charge. The valence-band top is the perfect cell's highest level, moved by r²SCAN's step from its k-point to the true top, and the gap of 6.7 eV is HSE06's by our DFT code.", "As the Fermi level rises through the gap, the defect's charge goes from +1 to −1. (+1/−1) lies 4.91 eV above the valence-band top and 1.79 eV below the conduction-band bottom. It takes more than one electron at once (negative U), and there the charge 0 lies 1.37 eV higher.", "Counting from the valence-band top, the study from r²SCAN's energies, in the same gap, has (+1/−1) at 4.81 eV.", "At a charge of +1, it has 1 O at 1.04 Å. At a charge of −1, it has 1 P at 1.38 Å.", "HSE06 often makes so wide a gap too narrow, by a few tenths of an eV or, in the widest, by over 2 eV, so levels may lie further from one edge or both than is given, and one just inside the true gap may be missed."]}, "run_times": {"this_property": ["Our DFT code, r²SCAN single point (12 atoms, 72 k-points): 6 s on 4 vCPUs (Intel Xeon Platinum 8375C).", "Our DFT code, HSE06 single point with band energies (12 atoms, 45 k-points, bands at 3 k-points): 20 s on 16 vCPUs (AMD EPYC).", "Our DFT code, r²SCAN single point with band energies (12 atoms, 192 k-points, bands at 4 k-points): 6 s on 4 vCPUs (AMD EPYC).", "Our DFT code, r²SCAN DFPT Γ-point phonons, permittivity and Born charges with their ground state (12 atoms, 72 k-points, further k-points of its own for the field's response): 12 s on 16 vCPUs (Intel Xeon).", "pydefect, finite-size charge corrections, 20 runs: 2 to 4 s each on 4 vCPUs (AMD EPYC), summing to 67 s.", "Its runs, timed or not, include those on the perfect crystal, and the semilocal search for the defect's structures."]}}